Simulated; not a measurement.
{"material": "LaPb₃ on InGaP₂(110)", "family": "metallic compounds on III–V and II–VI semiconductors", "design": {"semiconductor": "InGaP2", "face": "(110)", "contact": "LaPb3"}, "name": "LaPb₃ on InGaP₂(110)", "semiconductor": "InGaP2", "semiconductor_face": "(110)", "contact": "LaPb3", "contact_structure": "relaxed from COD 1538830", "contact_space_group": "Pm-3m", "spin": "none, so any magnetic order is left out", "terminating_element": null, "segregated_element": null, "method": "Periodic cells of alternating semiconductor and contact, each with two interfaces and its own orientation of the contact, which takes the strain. The learned potential PET-MAD chose each cell's endings and arrangement. Our DFT code then relaxed all but the semiconductor's middle in r²SCAN (PAW, 480 eV). A barrier joins r²SCAN's Fermi level to the bulk's HSE06 band edges through the electrostatic potential in that middle, with spin–orbit coupling in the valence edge. It and the interface energy are means of the cell's two interfaces. The interface energy is against the bulk semiconductor and the strained contact, whose strain energy is the learned potential's, at the chemical potentials given, which are in the middle of any range that is left free, and against the pure element for any added atoms. That with no reservoir has each cell at the potentials that favour it least, of those that the two crystals allow with the difference between the two mixed elements held as given. A relaxation has settled once its forces are under 0.12 eV/Å and the next step promises under 0.03 eV, or once they are under 0.35 eV/Å and two steps have gained under 0.03 eV.", "check_against_measurements": {"summary": "This method failed its comparison with measurements on such contacts. Against 47 published barriers of cleanly laid contacts on III–V crystals, nearly all pure metals and two on an antimony-covered face, it was 0.30 eV off (root mean square), and 0.19 eV too low on average. The difference between two contacts on one crystal was 0.22 eV off, which is worse than the 0.17 eV of predicting none, though the difference between two semiconductors under one metal did beat that. These compounds, the ordered alloys and interface energies are unchecked. So these values are this method's, and aren't known to be a real contact's.", "properties": {}}, "notes": ["with one cell, the barrier is that of the arrangement found, and another search could give a different one", "every interface is clean and at 0 K; the search lets the outer 3 to 4 Å of each crystal mix, which for a reactive metal can take up most or all of the contact, as that may be only 11 Å thick", "the search is short and can miss the lowest arrangement, and the barriers have no image lowering or band bending", "the k-mesh is shifted to leave out the zone's centre, so states at a band's very edge aren't sampled; a negative barrier means that the Fermi level lies in the band, and its size is rough", "VASP supplied the band edges' small steps from the k-mesh to the true extrema, and the spin–orbit shift", "the two mixed elements' chemical potentials differ as the energies of formation of InP and GaP do, or as nearly as the contact allows", "InGaP₂ is an ordered crystal, which stands for the alloy with equal parts"], "electron_barrier_eV": 0.9, "hole_barrier_eV": 0.84, "hse06_band_gap_eV": 1.73, "interface_energy_J_per_m2": 0.09, "interface_energy_with_no_reservoir_J_per_m2": 0.73, "values_are": "means over the cells", "cells_without_a_result": 0, "barrier_standard_error_eV": 0.14, "barrier_standard_error_is": "from the 0.14 eV by which such a contact's cells usually scatter", "chemical_potentials_against_the_elements_eV": {"In": -0.35, "Ga": -0.64, "P": -0.35, "La": -1.1, "Pb": -0.37}, "cells": [{"contact_face": "(110)", "contact_strains_percent": [0.0, -0.9], "area_angstrom2": 68.6, "formula": "Ga18In20La12P39Pb22", "electron_barrier_eV": 0.9, "hole_barrier_eV": 0.84, "interface_energy_J_per_m2": 0.09, "k_mesh": [4, 4, 1], "largest_force_eV_per_angstrom": 0.106, "relaxation_settled": true, "thickest_mixed_layer_angstrom": 0.8, "contact_atoms": 34, "contact_atoms_over_3.6_angstrom_from_the_semiconductors": 21, "structure_from_the_learned_potential": {"lattice_angstrom": [[4.002, 5.714, 0.0], [-8.004, 5.714, 0.0], [4.025, 0.039, 41.268]], "species": ["Pb", "Pb", "Pb", "Pb", "La", "Pb", "La", "La", "In", "P", "P", "P", "In", "P", "Ga", "P", "P", "Ga", "Ga", "In", "In", "In", "P", "P", "P", "Ga", "P", "Ga", "P", "Ga", "P", "P", "In", "P", "In", "P", "In", "Ga", "P", "Ga", "P", "Ga", "P", "P", "In", "P", "In", "P", "In", "Ga", "P", "Ga", "P", "Ga", "P", "P", "In", "P", "In", "P", "In", "Ga", "P", "Ga", "P", "Ga", "P", "P", "P", "P", "In", "In", "In", "Ga", "Ga", "Ga", "P", "P", "P", "In", "P", "P", "In", "La", "La", "In", "P", "La", "Pb", "Pb", "Pb", "La", "La", "Pb", "Pb", "Pb", "Pb", "Pb", "Pb", "La", "La", "Pb", "Pb", "Pb", "Pb", "Pb", "Pb", "La", "La", "Pb", "Pb"], "cartesian_positions_angstrom": [[-3.24, 6.018, -15.812], [-1.204, 8.805, -15.693], [2.877, 5.92, -15.538], [1.096, 2.972, -15.53], [-1.982, 3.443, -14.014], [0.108, 6.176, -13.878], [-6.226, 5.723, -13.909], [-2.928, 7.51, -12.697], [1.875, 3.067, -12.367], [-4.01, 4.762, -12.187], [-3.961, 10.105, -12.057], [-0.239, 4.325, -11.84], [0.215, 8.039, -11.514], [-5.993, 7.122, -10.213], [-3.962, 11.424, -10.116], [1.913, 6.924, -9.981], [-1.836, 7.062, -10.0], [-4.023, 5.754, -10.026], [-0.01, 5.486, -9.79], [-5.952, 8.528, -8.062], [-2.052, 2.802, -8.023], [-2.0, 8.623, -7.997], [-4.005, 10.169, -8.05], [-3.977, 4.459, -8.032], [-0.01, 4.254, -7.856], [-4.002, 5.714, -6.003], [-2.001, 7.021, -6.003], [4.002, 5.714, -6.003], [-6.003, 7.021, -6.003], [0.0, 5.714, -6.003], [2.001, 7.021, -6.003], [-4.002, 4.406, -4.002], [-2.001, 8.57, -4.002], [-4.002, 10.119, -4.002], [2.001, 2.857, -4.002], [0.0, 4.406, -4.002], [-2.001, 2.857, -4.002], [-4.002, 5.714, -2.001], [-2.001, 7.021, -2.001], [4.002, 5.714, -2.001], [-6.003, 7.021, -2.001], [0.0, 5.714, -2.001], [2.001, 7.021, -2.001], [-4.002, 4.406, 0.0], [-2.001, 8.57, 0.0], [-4.002, 10.119, 0.0], [2.001, 2.857, 0.0], [0.0, 4.406, 0.0], [-2.001, 2.857, 0.0], [-4.002, 5.714, 2.001], [-2.001, 7.021, 2.001], [4.002, 5.714, 2.001], [-6.003, 7.021, 2.001], [0.0, 5.714, 2.001], [2.001, 7.021, 2.001], [-4.002, 4.406, 4.002], [-2.001, 8.57, 4.002], [-4.002, 10.119, 4.002], [2.001, 2.857, 4.002], [0.0, 4.406, 4.002], [-2.001, 2.857, 4.002], [-4.002, 5.714, 6.003], [-2.001, 7.021, 6.003], [4.002, 5.714, 6.003], [-6.003, 7.021, 6.003], [0.0, 5.714, 6.003], [2.001, 7.021, 6.003], [-4.006, 10.091, 7.937], [-4.01, 4.406, 7.967], [-0.001, 4.397, 8.002], [-2.022, 8.537, 8.025], [-2.001, 2.846, 8.04], [-6.008, 8.543, 8.062], [-3.937, 11.4, 9.89], [-4.187, 5.668, 9.958], [0.009, 5.671, 10.006], [2.025, 6.963, 10.032], [-1.952, 7.039, 10.161], [-6.052, 7.124, 10.161], [-1.226, 9.27, 11.546], [-3.724, 9.864, 11.697], [-0.166, 4.608, 12.163], [-1.523, 2.361, 12.293], [-2.76, 5.738, 12.854], [-5.997, 8.532, 12.842], [-4.136, 11.491, 13.65], [-3.759, 3.008, 13.627], [0.752, 6.062, 14.689], [-5.375, 5.997, 15.001], [-3.161, 8.652, 15.028], [-0.958, 3.136, 15.426], [-4.181, 3.395, 16.786], [-0.025, 0.178, 17.054], [-2.002, 6.002, 16.693], [1.963, 3.095, 16.674], [-1.12, 3.082, 18.702], [-5.108, 5.998, 18.707], [0.81, 5.98, 18.375], [-3.087, 8.754, 18.616], [-2.12, 5.917, 20.35], [1.882, 3.112, 20.349], [-4.084, 3.019, 20.291], [-0.112, 0.221, 20.447], [0.885, 5.931, 22.128], [-3.135, 8.799, 22.12], [-1.07, 3.063, 22.202], [-5.149, 5.95, 22.132], [-4.143, 3.124, 23.777], [-0.112, 0.16, 23.986], [-2.13, 5.956, 23.841], [1.946, 2.988, 23.88]]}, "structure_relaxed_in_r2scan": {"lattice_angstrom": [[4.002, 5.714, 0.0], [-8.004, 5.714, 0.0], [4.051, -0.025, 41.35]], "species": ["Pb", "Pb", "Pb", "Pb", "La", "Pb", "La", "La", "In", "P", "P", "P", "In", "P", "Ga", "P", "P", "Ga", "Ga", "In", "In", "In", "P", "P", "P", "Ga", "P", "Ga", "P", "Ga", "P", "P", "In", "P", "In", "P", "In", "Ga", "P", "Ga", "P", "Ga", "P", "P", "In", "P", "In", "P", "In", "Ga", "P", "Ga", "P", "Ga", "P", "P", "In", "P", "In", "P", "In", "Ga", "P", "Ga", "P", "Ga", "P", "P", "P", "P", "In", "In", "In", "Ga", "Ga", "Ga", "P", "P", "P", "In", "P", "P", "In", "La", "La", "In", "P", "La", "Pb", "Pb", "Pb", "La", "La", "Pb", "Pb", "Pb", "Pb", "Pb", "Pb", "La", "La", "Pb", "Pb", "Pb", "Pb", "Pb", "Pb", "La", "La", "Pb", "Pb"], "cartesian_positions_angstrom": [[-3.254, 5.99, -15.858], [-1.215, 8.758, -15.725], [2.856, 5.998, -15.639], [0.965, 3.039, -15.64], [-2.037, 3.429, -14.02], [0.126, 6.153, -13.885], [-6.226, 5.714, -13.985], [-2.935, 7.562, -12.676], [1.894, 3.018, -12.382], [-4.022, 4.789, -12.181], [-3.962, 10.146, -12.068], [-0.248, 4.271, -11.855], [0.228, 8.038, -11.489], [-5.985, 7.133, -10.164], [-3.939, 11.413, -10.114], [1.929, 6.903, -9.974], [-1.833, 7.041, -9.999], [-4.045, 5.739, -10.013], [0.002, 5.468, -9.819], [-5.95, 8.529, -8.055], [-2.045, 2.789, -8.029], [-2.002, 8.614, -8.008], [-4.003, 10.167, -8.037], [-3.976, 4.441, -8.021], [-0.01, 4.256, -7.856], [-4.002, 5.714, -6.003], [-2.001, 7.021, -6.003], [4.002, 5.714, -6.003], [-6.003, 7.021, -6.003], [0.0, 5.714, -6.003], [2.001, 7.021, -6.003], [-4.002, 4.406, -4.002], [-2.001, 8.57, -4.002], [-4.002, 10.119, -4.002], [2.001, 2.857, -4.002], [0.0, 4.406, -4.002], [-2.001, 2.857, -4.002], [-4.002, 5.714, -2.001], [-2.001, 7.021, -2.001], [4.002, 5.714, -2.001], [-6.003, 7.021, -2.001], [0.0, 5.714, -2.001], [2.001, 7.021, -2.001], [-4.002, 4.406, 0.0], [-2.001, 8.57, 0.0], [-4.002, 10.119, 0.0], [2.001, 2.857, 0.0], [0.0, 4.406, 0.0], [-2.001, 2.857, 0.0], [-4.002, 5.714, 2.001], [-2.001, 7.021, 2.001], [4.002, 5.714, 2.001], [-6.003, 7.021, 2.001], [0.0, 5.714, 2.001], [2.001, 7.021, 2.001], [-4.002, 4.406, 4.002], [-2.001, 8.57, 4.002], [-4.002, 10.119, 4.002], [2.001, 2.857, 4.002], [0.0, 4.406, 4.002], [-2.001, 2.857, 4.002], [-4.002, 5.714, 6.003], [-2.001, 7.021, 6.003], [4.002, 5.714, 6.003], [-6.003, 7.021, 6.003], [0.0, 5.714, 6.003], [2.001, 7.021, 6.003], [-4.0, 10.097, 7.936], [-4.016, 4.393, 7.955], [0.001, 4.395, 8.003], [-2.027, 8.528, 8.029], [-1.998, 2.847, 8.034], [-6.0, 8.544, 8.06], [-3.942, 11.418, 9.892], [-4.184, 5.662, 9.939], [-0.009, 5.679, 10.009], [2.013, 6.971, 10.012], [-1.983, 7.033, 10.163], [-6.04, 7.131, 10.163], [-1.251, 9.287, 11.555], [-3.728, 9.9, 11.687], [-0.152, 4.595, 12.157], [-1.524, 2.342, 12.265], [-2.743, 5.758, 12.876], [-5.977, 8.521, 12.821], [-4.146, 11.497, 13.653], [-3.727, 3.018, 13.591], [0.765, 6.06, 14.655], [-5.353, 5.912, 14.998], [-3.19, 8.609, 15.116], [-0.942, 3.168, 15.438], [-4.122, 3.331, 16.815], [-0.056, 0.151, 17.018], [-2.043, 6.021, 16.735], [1.944, 3.049, 16.78], [-1.138, 3.059, 18.708], [-5.109, 5.94, 18.686], [0.806, 5.976, 18.424], [-3.087, 8.79, 18.629], [-2.1, 5.971, 20.348], [1.935, 3.109, 20.392], [-4.091, 3.073, 20.394], [-0.113, 0.231, 20.411], [0.879, 5.988, 22.096], [-3.134, 8.786, 22.168], [-1.08, 3.088, 22.129], [-5.132, 5.96, 22.134], [-4.114, 3.135, 23.858], [-0.139, 0.214, 23.904], [-2.107, 5.959, 23.815], [1.888, 3.049, 23.88]]}}], "notes_on_the_results": {"notes": ["the search could add or remove atoms at the chemical potentials given, as if from a reservoir, and the interface energy includes what that gained; had the two crystals been their only source, with pure elements left over or the alloy's proportions shifted, the same cells would give 0.73 J/m², or less if those elements reacted in turn"]}, "run_times": ["structure search with the learned potential PET-MAD (111 atoms): 294 s on 16 vCPUs (Intel Xeon).", "r²SCAN relaxation in our DFT code (111 atoms): 128 s on 16 vCPUs (AMD EPYC).", "r²SCAN single point in our DFT code (111 atoms): 1,471 s on 16 vCPUs (Intel Xeon)."]}